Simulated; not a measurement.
{"step": "Mo(PhEt)2* + O* → Mo(PhEt)* + cyclo[C(CH2CH3)CHCH(O)CHCHCH]*", "abbreviations": {"PhEt": "ethylbenzene, C8H10"}, "face": "Mo(111)", "about": "Part of a network of reactions for the thermal atomic layer deposition of Mo on itself. The slab was cut from the crystal at rev-vdW-DF2's lattice (a = 3.149 Å), and is 9.7 Å thick, with its lowest 50% of atoms held. In rev-vdW-DF2 its surface energy is 8% above that of the lowest face that was tried, (110). In rev-vdW-DF2's tests of this slab with Cl, CO and an adatom, a finer k-mesh than the energies' moved an energy of adsorption by up to 0.03 eV (1.5%), a wider cell (where the site was the same) by 0.010 eV (0.6%), and more held layers by 0.06 eV (3.7%), where the percentages are of those energies' mean size.", "method": "Plane-wave PAW DFT in our DFT code. rev-vdW-DF2 made the structures and vibrations, from starts that learned potentials proposed, and r²SCAN+rVV10, optB88-vdW and RPBE are single points on those structures. optB88-vdW is close kin to rev-vdW-DF2, so their agreement shows little, and RPBE has no dispersion, so it binds large fragments too weakly. A star marks what is adsorbed. Each fragment is alone in its cell on a clean face, where a film that grows is crowded and rough. Energies are electronic, with no zero-point energy unless they say so. The slab is Mo108, with its lowest 54 atoms held, in a cell of 1.55 nm² by 30 Å, with a dipole correction. Its k-mesh is 2×2 shifted for structures and 2×2 shifted for energies, which are extrapolated from a Gaussian smearing of 0.2 eV. Each energy had a search for lower electronic states. rev-vdW-DF2's also tested for a magnet, and the other methods have spin only where it found one. Wavenumbers are with the slab held still, so by the reduced mass the stretch of a bond to one of its atoms is too low, by up to about half where that atom is much the lighter. Reactants and products are each at their lowest found, and apart, from runs that aren't among those timed here. For a metal complex that any cycle doses, a whole silane, H2, O2, O3 and N2O, that is only among the forms in which it lands from the gas. Atoms count as bonded within 1.22 times the sum of their covalent radii plus 0.1 Å, and hollows of different stacking aren't told apart.", "search": "The learned potential PET-MAD began 64 scans, and refined the lowest. Another learned potential climbed from 32 copies of the lowest tops. A second search began from a low pose of Mo(PhEt)2* that DFT had relaxed. DFT tried 4 of the lowest paths, and a lower one may exist. Moves between sites and conformers are taken to be faster than the step. One calculator jumped between all these structures, which is the likely cause of any warning on its trajectory's energy.", "known_errors": ["Against 15 barriers of small molecules on Ru, Rh, Ir and NiAl, derived from measurements (three are those of functionals that match molecular beams, one of them RPBE), the mean absolute error was 0.41 eV (46% of the mean size) in rev-vdW-DF2, 0.50 (55%) in r²SCAN+rVV10, 0.35 (39%) in optB88-vdW and 0.16 (18%) in RPBE. On average rev-vdW-DF2 put the 7 from the gas 0.56 eV (77%) too low, the 5 splittings on the surface 0.29 eV (31%) too low and the 3 recombinations 0.28 eV (22%) too high. In rev-vdW-DF2, 29 differences between them of over 0.2 eV (0.87 on average) were 58% off, and 86% had the right sign. So rev-vdW-DF2 missed our pass mark (0.2 eV and 25%, with differences under 50% off and 85% right in sign). RPBE met it. Trends between faces are barely tested. No measured case had a halogen, a precursor or a large ligand, or was on Mo or a silicide.", "In all 26 whole reactions that were checked against tabulated enthalpies (of metal halides, carbonyls and RuO₄), all four methods put the way from the gaseous precursor to the film too far uphill, by a mean 1.6 to 1.9 eV a molecule (47% to 57% of the mean size). Their spread doesn't show this error, and how it's shared among the steps is unknown.", "A random 162 steps were searched again on PET-MAD alone, about three times as hard and from another seed. In rev-vdW-DF2 its top was over 0.1 eV lower (about 14% of a typical barrier) in 24, and that much higher in 11. Only 10 of the lower ones were converged saddles that lead to the products, and those were at most 0.5 eV lower.", "As a test of the program alone, VASP made r²SCAN+rVV10 single points on the same structures for 1099 steps of smaller fragments without spin. Its barriers differed from our DFT code's by a mean 0.004 eV (0.6% of their mean size), and by at most 0.03."], "outcome": "On the lowest proposed path DFT couldn't converge this step's saddle, so the barrier is only an estimate, which may be too high or too low. The top is no stationary point: DFT relaxed it with its reacting coordinates held where PET-MAD's path was highest, and with springs on any other bond within the adsorbate that was about to part. Its distances from the slab were held too, as a first relaxation slid away from that point or was otherwise unsound. ", "reaction_energy_eV": {"rev-vdW-DF2": -1.99, "r²SCAN+rVV10": -2.28, "optB88-vdW": -1.85, "RPBE": -2.31, "range": "0.46 eV, 22% of their mean size (0.43 eV without RPBE)", "signs": "agree"}, "in_rev-vdW-DF2": {"apart": {"Mo(PhEt)2*": "Mo to 4 Mo; C to 1 Mo (×4); H to 1 Mo (×2); C to 2 Mo (×2)", "O*": "O to 4 Mo", "Mo(PhEt)*": "Mo to 7 Mo", "cyclo[C(CH2CH3)CHCH(O)CHCHCH]*": "C to 2 Mo (×3); C to 1 Mo (×2); O to 2 Mo"}, "at_the_top": {"bonds_to_the_slab_Å": {"Mo1–Mo(s)": [2.57, 2.65, 2.8, 2.9, 3.03, 3.12, 3.25], "C2–Mo(s)": [2.67], "C10–Mo(s)": [2.19, 2.5], "H11–Mo(s)": [1.99], "C12–Mo(s)": [2.37], "C28–Mo(s)": [2.62], "C30–Mo(s)": [2.66], "O38–Mo(s)": [1.98, 2.07]}, "own_bonds_Å": {"C2–C6": 1.53, "C6–C9": 1.5, "C9–C10": 1.45, "C10–H11": 1.18, "C10–C12": 1.47, "C12–C14": 1.43, "C14–C16": 1.37, "C9–C18": 1.39, "C16–C18": 1.41, "C20–C24": 1.52, "Mo1–C27": 2.37, "C24–C27": 1.51, "Mo1–C28": 2.32, "C27–C28": 1.44, "Mo1–C30": 2.31, "C28–C30": 1.43, "Mo1–C32": 2.31, "C30–C32": 1.43, "Mo1–C34": 2.34, "C32–C34": 1.42, "Mo1–C36": 2.37, "C27–C36": 1.42, "C34–C36": 1.42}, "bader_charge_e": -1.6, "bader_charges_e": {"Mo1": 0.38, "C2": -0.05, "C6": 0.03, "C9": -0.04, "C10": -0.31, "C12": 0.02, "C14": 0.01, "C16": -0.01, "C18": -0.04, "C20": 0.01, "C24": 0.05, "C27": -0.09, "C28": -0.2, "C30": -0.18, "C32": -0.12, "C34": -0.12, "C36": -0.12, "O38": -0.98}, "work_function_eV": {"clean": 4.27, "with_it": 3.41}, "d_band_centre_of_the_bonded_atoms_when_clean_eV": -0.16, "largest_move_of_a_slab_atom_Å": 0.28, "wavenumbers_cm-1": "265i 39 42 50 66 78 97 101 102 130 140 154 160 168 176 216 235 243 249 265 289 310 316 328 350 387 393 402 431 439 485 523 524 566 578 586 595 691 724 730 734 758 760 768 797 810 834 837 863 880 907 939 950 952 968 973 986 998 1018 1028 1035 1056 1065 1091 1100 1121 1139 1152 1156 1184 1213 1222 1241 1259 1271 1285 1290 1301 1350 1357 1363 1370 1374 1381 1396 1404 1404 1407 1431 1441 1472 1474 1509 1568 2077 2674 2690 2745 2803 2806 2902 2934 2961 2963 2964 2989 2990 3005 3068 3080 3091 3093 3094 3136", "structure_Å": "Mo1 0.00 0.00 1.06; C2 5.77 0.86 2.41; H3 6.42 0.13 1.84; H4 6.20 0.91 3.42; H5 5.80 1.90 2.01; C6 4.33 0.33 2.38; H7 3.96 0.55 1.35; H8 3.73 0.91 3.10; C9 4.22 -1.15 2.60; C10 3.42 -2.03 1.77; H11 2.34 -1.64 1.49; C12 3.50 -3.47 2.03; H13 2.71 -4.06 1.54; C14 3.97 -3.87 3.32; H15 3.82 -4.92 3.61; C16 4.66 -3.00 4.12; H17 5.07 -3.35 5.07; C18 4.86 -1.67 3.71; H19 5.47 -1.02 4.34; C20 -1.44 -3.58 2.93; H21 -0.78 -3.70 3.80; H22 -2.19 -4.39 2.95; H23 -0.84 -3.77 2.02; C24 -2.13 -2.23 2.90; H25 -2.84 -2.19 2.05; H26 -2.75 -2.12 3.81; C27 -1.24 -1.02 2.81; C28 -1.82 0.25 2.47; H29 -2.91 0.30 2.28; C30 -1.05 1.46 2.51; H31 -1.54 2.43 2.34; C32 0.33 1.40 2.87; H33 0.92 2.32 2.91; C34 0.91 0.15 3.21; H35 1.95 0.09 3.52; C36 0.13 -1.04 3.18; H37 0.61 -1.99 3.46; O38 4.90 -4.51 1.19; Mo(s) 0.18 -0.02 -1.51; Mo(s) -2.07 -1.31 -0.72; Mo(s) 2.53 -1.35 -0.47; Mo(s) 0.17 2.58 -0.69; Mo(s) 2.38 1.35 0.07; Mo(s) 0.11 -2.62 0.08; Mo(s) -2.09 1.29 0.07; Mo(s) 6.89 1.29 0.02; Mo(s) 4.79 -2.70 0.19; Mo(s) 4.63 -5.17 -0.65"}}, "notes": ["Whatever has over nine atoms other than H is in a wider cell than the rest. Each energy is taken against its own cell's clean slab."], "doubts": ["Some of these results are doubtful; see the notes after them."], "notes_on_the_results": {"doubts": ["Mo(PhEt)2* has a ring that lies on the slab, and holds its Mo by only one carbon, so it's well on the way to splitting."]}, "run_times": ["a search for a fragment's poses with the learned potential PET-MAD (145 atoms): 2,066 s on 16 vCPUs (AMD EPYC).", "a search for a step's saddles with the learned potential PET-MAD, 2 runs (146 atoms): 4,804 to 7,247 s each on 16 vCPUs (AMD EPYC, Intel Xeon).", "rev-vdW-DF2 search for a saddle and its ends in our DFT code, with the learned potential PET-MAD choosing the steps, 2 runs (146 atoms): 5,715 to 36,743 s each on 16 vCPUs (AMD EPYC, Intel Xeon).", "rev-vdW-DF2 relaxation of a slab in our DFT code (108 atoms): 110 s on 16 vCPUs (AMD EPYC).", "rev-vdW-DF2 single point on a slab in our DFT code, with a search for lower electronic states, 3 runs (108 to 146 atoms): 114 to 1,089 s each on 16 vCPUs (AMD EPYC, Intel Xeon).", "r²SCAN+rVV10 single point on a slab in our DFT code, with a search for lower electronic states, 2 runs (108 to 146 atoms): 337 to 356 s each on 16 vCPUs (AMD EPYC).", "optB88-vdW single point on a slab in our DFT code, with a search for lower electronic states, 2 runs (108 to 146 atoms): 138 to 150 s each on 16 vCPUs (AMD EPYC).", "RPBE single point on a slab in our DFT code, with a search for lower electronic states, 2 runs (108 to 146 atoms): 93 to 279 s each on 16 vCPUs (AMD EPYC, Intel Xeon).", "searches for saddles and their ends with a learned potential, and not DFT (146 atoms): 45 s on one shared H100.", "rev-vdW-DF2 relaxation of a held top in our DFT code, with the learned potential PET-MAD choosing the steps (146 atoms): 421 s on 16 vCPUs (AMD EPYC).", "rev-vdW-DF2 force constants of an adsorbate by finite differences in our DFT code, 7 runs (146 atoms): 1,786 to 3,285 s each on 16 vCPUs (AMD EPYC, Intel Xeon)."]}